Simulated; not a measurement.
{"formula": "GdMoO4Cl", "space_group": "C2/m", "property": "dielectric response", "method": {"name": "r²SCAN finite displacements for the vibrations and the Born charges, by forces and Berry phases, and HSE06 perturbation theory for the electronic permittivity, at 0 K, in its magnetic order", "program": "dft", "known_error": "In our tests of this method on magnetic insulators in which HSE06 gave a value, most of them with a U, the electronic permittivity was typically 5% from the measured one (12 crystals, whose mean errors reached 10%), and the static one typically 7% (15, many measured at room temperature, whose mean errors reached 21%)."}, "notes": ["Perturbation theory here doesn't take r²SCAN with spin, so the electronic permittivity is HSE06's, on the same structure.", "The indices and the reflectance, at normal incidence, hold well below the gap and above the vibrations, and the polarisability is by Clausius and Mossotti's relation. A single permittivity is a mean over directions, and the single index and the reflectance follow from the mean electronic permittivity. The principal indices are listed lowest first, and the birefringence is their spread.", "Tensors have x along a and y in the plane of a and b, and a Born tensor is that of the atom at its site's listed position, with a row for each direction of the field. An element's sites are numbered in the structure's order.", "The listed frequencies are harmonic, at Γ and transverse, with each degenerate set given once. Stability away from Γ wasn't calculated.", "The remaining notes are on the crystal's structure and ground state.", "In a wide-gap oxide of Ti, V, Nb, Ta, Mo or W, the gap in r²SCAN is typically 0 to 15% below the measured edge of absorption, by our tests.", "r²SCAN can choose the wrong magnetic order, or give one to a crystal that really has none."], "caution": "The crystal's structure or ground state is in some doubt; see the notes after the results.", "values": {"static_permittivity": 9.17, "electronic_permittivity": 3.38, "ionic_permittivity": 5.79, "refractive_index": 1.84, "principal_refractive_indices": [1.776, 1.858, 1.879], "birefringence": 0.103, "reflectance_below_the_gap": 0.087, "electronic_polarisability_Å3_per_formula_unit": 13.2, "static_permittivity_tensor": [[10.1, 0, -0.01], [0, 8.46, 0], [-0.01, 0, 8.94]], "electronic_permittivity_tensor": [[3.52, 0, 0.03], [0, 3.16, 0], [0.03, 0, 3.46]], "born_charges_e": [{"site": "Gd", "mean": 4.62, "tensor": [[4.92, 0, 0.11], [0, 4.37, 0], [0.07, 0, 4.57]]}, {"site": "Mo", "mean": 4.39, "tensor": [[4.51, 0, 0.04], [0, 3.98, 0], [-0.12, 0, 4.69]]}, {"site": "O1", "mean": -1.85, "tensor": [[-0.69, 0, -0.26], [0, -0.64, 0], [-0.31, 0, -4.22]]}, {"site": "O2", "mean": -1.86, "tensor": [[-3.9, 0, -0.93], [0, -0.64, 0], [-0.67, 0, -1.04]]}, {"site": "O3", "mean": -2.04, "tensor": [[-1.57, 0.88, 0.63], [0.91, -3.17, -0.87], [0.69, -0.63, -1.39]]}, {"site": "Cl", "mean": -1.21, "tensor": [[-1.7, 0, -0.22], [0, -0.73, 0], [-0.33, 0, -1.22]]}], "infrared_active_frequencies_cm-1": [71, 123, 131, 141, 152, 179, 215, 216, 225, 269, 286, 322, 335, 396, 765, 818, 902, 957], "permittivity_that_each_adds": [0.28, 0.1, 0.5, 0.79, 1.49, 0.95, 0.33, 0.04, 0.21, 0.02, 0.06, 0.0, 0.03, 0.08, 0.35, 0.27, 0.25, 0.02], "other_optical_frequencies_cm-1": [53, 83, 88, 101, 109, 117, 158, 174, 175, 209, 216, 231, 292, 306, 329, 353, 392, 809, 831, 862, 962], "highest_polar_longitudinal_frequency_cm-1": 1000}, "structure": {"cell": {"a": 10.321, "b": 7.327, "c": 6.891, "beta": 107.05}, "sites": [["Gd", "4i", 0.2225, 0, 0.113], ["Mo", "4i", 0.3627, 0, 0.7324], ["O", "4i", 0.2951, 0, 0.4693], ["O", "4i", 0.4602, 0, 0.203], ["O", "8j", 0.1978, 0.3124, 0.1526], ["Cl", "4i", 0.0105, 0, 0.7632]], "relaxed_in": "r²SCAN", "starting_structure": "a calculated one from the Materials Project"}, "ground_state": {"method": "r²SCAN", "program": "dft", "energy_above_hull_meV_per_atom": 0, "magnetic_order": "antiferromagnetic", "kind_of_order_is_decided_in_this_method": false}, "notes_on_the_results": {"notes": ["Of the 5.79 that the ions add to the mean permittivity, 1.49 comes from the vibration at 152 cm⁻¹ (kinetic energy 52% Gd, 25% Mo and 20% O), 0.95 from that at 179 cm⁻¹ (45% Cl, 34% Gd and 16% O) and 0.79 from that at 141 cm⁻¹ (41% Gd, 35% O and 17% Mo). The lowest vibration that adds 0.1 or more is at 71 cm⁻¹ (69% Cl and 22% O), and adds 0.28. The polar vibrations' mean frequency, weighted by what each adds and taken over inverse squares, is 155 cm⁻¹.", "The lowest optical vibration's kinetic energy is 81% Cl, and the highest one's 99% O.", "The structure's symmetry forbids piezoelectricity.", "For comparison, the crystal was relaxed again and calculated wholly in PBEsol, with a U of 4.38 eV on Mo. Its volume there is 1.6% smaller. Its gap on the k-mesh is then 2.66 eV. That gives a mean electronic permittivity of 3.91 and a static one of 10.1, with the lowest vibration at 49 cm⁻¹. That relaxation, and any run in PBEsol with phonons or Berry phases, count in this record's times, but not in its values.", "The remaining notes are on the crystal's structure and ground state.", "The magnetic order is undecided, since the lowest states are too close to rank with confidence.", "The gap depends on the order: in r²SCAN and on the same k-points, another state, with a net moment of 7.0 μB per formula unit, has a gap that is 0.07 eV narrower."]}, "run_times": {"this_property": ["r²SCAN finite-difference Γ-point phonons with their ground state (14 atoms, 48 k-points, spin-polarised): 6.1 min on 16 vCPUs (AMD EPYC).", "r²SCAN single point with Berry-phase polarisation, 11 runs (14 atoms, 4×4×4 k-mesh, spin-polarised): 35 to 39 s each on 4 vCPUs (AMD EPYC), summing to 6.7 min.", "r²SCAN single point with Berry-phase polarisation, 16 runs (14 atoms, 4×4×4 k-mesh, spin-polarised): 13 to 19 s each on 16 vCPUs (AMD EPYC), summing to 4.3 min.", "HSE06 single point (14 atoms, 12 k-points, spin-polarised): 34 s on 16 vCPUs (AMD EPYC).", "HSE06 DFPT permittivity and Born charges with their ground state (14 atoms, 12 k-points, further k-points of its own for the field's response, spin-polarised): 7.1 min on 16 vCPUs (AMD EPYC).", "PBEsol+U single point (14 atoms, 48 k-points, spin-polarised): 22 s on 4 vCPUs (AMD EPYC).", "PBEsol+U single point (14 atoms, 180 k-points, spin-polarised): 15 s on 16 vCPUs (AMD EPYC).", "PBEsol+U relaxation (14 atoms, 48 k-points, spin-polarised, 7 steps): 15 s on 16 vCPUs (AMD EPYC).", "PBEsol+U single point with band energies, 3 runs (14 atoms, 180 k-points, spin-polarised): from 23 s (bands at 15 k-points) to 34 s (bands at 107 k-points) on 16 vCPUs (AMD EPYC), summing to 84 s.", "PBEsol+U DFPT Γ-point phonons, permittivity and Born charges with their ground state (14 atoms, 75 k-points, further k-points of its own for the field's response, spin-polarised): 2.2 min on 16 vCPUs (AMD EPYC).", "Together these used 6.4 vCPU-hours."]}}